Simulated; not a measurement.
{"formula": "PtRuO4", "space_group": "I4_1md", "property": "Mössbauer parameters", "of": {"nucleus": "99Ru"}, "method": {"name": "r²SCAN", "program": "dft", "known_error": "In our tests its isomer shifts missed 11 measured ones by 0.06 mm/s on average, of a range of 1.9."}, "notes": ["The parameters are for atoms at rest. Velocities are for the γ ray of 89.4 keV. The coupling is eQVzz, for the excited level's tabulated quadrupole moment Q of +231 mb (Stone, IAEA, INDC(NDS)-0833, 2021).", "The hyperfine field rests on the calculated magnetic order, leaves out its orbital and dipolar parts, which can be as large, and isn't given as a value. In our tests on two oxides, with parallel spins, it was 0.9 and 2.9 times the measured one.", "The isomer shift is against Ru metal, from the density at the nucleus by a straight line that is fitted to the measured shifts of 11 sites. Four of those are complex ions, which we calculated in salts of our own choice. We haven't compared this nucleus's calculated couplings with measured ones.", "Spin–orbit coupling is left out, which can move the gradients at and beside Pt. In our tests it moved some heavy elements' by next to nothing, and Bi's in Bi₂Se₃ by over half.", "The gradients are those of the magnetic state, whose order, uneven filling of the orbitals or slight distortion can give a site a gradient or an asymmetry that the structure's symmetry forbids.", "The gradient at Ru depends on how its open d shell is filled, which spin–orbit coupling, left out here, can change. In our tests on four salts of Fe with nearly degenerate d orbitals, the splittings were mostly 1.6 to 3 times too large.", "The remaining notes are on the crystal's structure and ground state.", "The magnetic orders were compared without spin–orbit coupling, which is strong on Ru, and can change which is lowest.", "r²SCAN can choose the wrong magnetic order, or give one to a crystal that really has none."], "caution": "The crystal's structure or ground state is in some doubt; see the notes after the results.", "values": {"sites": {"Ru": {"isomer_shift_mm_per_s": -0.24, "quadrupole_coupling_mm_per_s": 0.95, "Vzz_1e21_V_per_m2": 12.3, "asymmetry": 0.48, "Vzz_axis": "at right angles to c (towards a neighbouring O)", "contact_hyperfine_field_T": null}}}, "structure": {"cell": {"a": 6.399, "c": 6.276}, "sites": [["Pt", "4a", 0, 0, 0], ["Ru", "4a", 0, 0, 0.4962], ["O", "8b", 0, 0.3058, 0.5008], ["O", "8b", 0, 0.3104, 0.9954]], "relaxed_in": "r²SCAN", "starting_structure": "a calculated one from the Alexandria database"}, "ground_state": {"method": "r²SCAN", "program": "dft", "energy_above_hull_meV_per_atom": 0, "magnetic_order": "antiferromagnetic"}, "notes_on_the_results": {"notes": ["At Ru the calculation gives a contact hyperfine field of size 30.2 T.", "By Löwdin's projections, Ru's d orbitals hold 6.22 electrons, and dxy + dx²−y² − (dxz + dyz)/2 − dz² is +0.44, with z along the axis of Vzz. These counts move charge from anions to cations, so they compare only between sites with like neighbours, and to about 0.03 electron. A positive imbalance makes Vzz more positive, but uneven p orbitals, which aren't counted, often outweigh it.", "The remaining notes are on the crystal's structure and ground state.", "Without a U, the gap in r²SCAN of a compound with moments on an open d shell can be several times too narrow."]}, "run_times": {"this_property": ["r²SCAN single point with electric field gradients (12 atoms, 360 k-points, spin-polarised): 27 s on 16 vCPUs (AMD EPYC).", "r²SCAN single point (12 atoms, 360 k-points, spin-polarised): 35 s on 16 vCPUs (AMD EPYC).", "Together these used 17 vCPU-minutes."]}}